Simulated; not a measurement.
{"formula": "Hf3CrPt12", "space_group": "P4/mmm", "property": "orbital make-up of the electronic states", "method": {"name": "r²SCAN, with Löwdin's projections of the states", "program": "our DFT code", "known_error": "In our tests on 61 crystals, our DFT code and VASP agreed within 0.05 eV on a centre and 1 point on a share nine times in ten, but another choice of orbitals often changes a share by 10 to 60% of itself, and typically moves a centre by 0.1 eV, or by 0.3 for an early metal's d and 0.7 for a metal's p."}, "notes": ["Our DFT code projects the states on free atoms' orbitals, made orthogonal by Löwdin's method, and our own script averages over energy, so counts and shares are approximate.", "A shell's centre is the mean energy of the middle 80% of its filled states, over all its element's atoms, and its marks are the means around their 10% and 90% points. Its count includes its share of the bonds, so a formally empty shell has one too.", "Energies are from the Fermi level, and states are counted down to −12 eV, or −17 for Hf 5d and Cr 3d. A shell may have gaps between its marks, so its centre is a mean and needn't be a level. Weight in a distant band can pull a mark far out, and the centre too.", "Densities of states are of both spins, and are converged to about 5%, except beside narrow peaks and in dips. Those at the Fermi level are averaged over about 0.1 eV, so beside a steep edge they take in its tail.", "The rest of the states lies in shells that aren't named, such as most elements' outer s, or in no orbital, as between the atoms. Most metals' empty p shells aren't projected on, so their neighbours' counts and shares take in part of that weight.", "These states are calculated without spin–orbit coupling, which would split Hf 5d and Pt 5d.", "The remaining notes are on the crystal's structure and ground state.", "r²SCAN puts the magnetic metals Cr, Fe and Co too low in energy beside many of their compounds, so one that has been made can seem unstable, most of all where that element is among its competing phases.", "r²SCAN can give a metal moments that are too large, or that the real one lacks, and can choose the wrong order."], "caution": "The crystal's structure or ground state is in some doubt; see the notes after the results.", "values": {"filled_shells": {"Hf 5d": {"electrons_per_atom": 2.9, "centre_eV": -4.02, "lower_mark_eV": -6.6, "upper_mark_eV": -1.2}, "Cr 3d": {"electrons_per_atom": 4.9, "centre_eV": -1.72, "lower_mark_eV": -4.9, "upper_mark_eV": -0.2}, "Pt 5d": {"electrons_per_atom": 8.9, "centre_eV": -3.7, "lower_mark_eV": -6.0, "upper_mark_eV": -1.3}}, "states_at_the_fermi_level_per_eV_per_atom": 0.54, "mean_states_per_eV_per_atom_in_ranges_from_the_fermi_level": {"−1.5 to 0 eV": 0.75, "−0.3 to 0 eV": 0.72, "0 to 0.3 eV": 0.36, "0 to 1.5 eV": 0.29}, "shares_at_the_fermi_level_percent": {"Pt 5d": 70, "Cr 3d": 17, "Hf 5d": 5, "the rest": 8}, "states_at_the_fermi_level_per_eV_per_atom_of_its_element": {"Hf 5d": 0.14, "Cr 3d": 1.49, "Pt 5d": 0.5}}, "structure": {"cell": {"a": 3.986, "c": 15.913}, "sites": [["Hf", "1a", 0, 0, 0], ["Hf", "2g", 0, 0, 0.2555], ["Cr", "1b", 0, 0, 0.5], ["Pt", "1c", 0.5, 0.5, 0], ["Pt", "1d", 0.5, 0.5, 0.5], ["Pt", "2h", 0.5, 0.5, 0.2512], ["Pt", "4i", 0, 0.5, 0.1259], ["Pt", "4i", 0, 0.5, 0.377]], "relaxed_in": "r²SCAN", "starting_structure": "a calculated one from the Alexandria database"}, "ground_state": {"method": "r²SCAN", "program": "our DFT code", "energy_above_hull_meV_per_atom": 1, "magnetic_order": "ferromagnetic", "kind_of_order_is_decided_in_this_method": false}, "notes_on_the_results": {"notes": ["Within 1.5 eV of the Fermi level the density of states, per eV and atom and averaged over about 0.1 eV, is highest (1.08) at the upper end of that range. Within 1.5 eV of the Fermi level it is lowest (0.095) at +0.70 eV.", "The remaining notes are on the crystal's structure and ground state.", "The magnetic order is undecided, since the lowest states are too close to rank with confidence."]}, "run_times": {"this_property": ["Our DFT code, r²SCAN single point with density of states, 2 runs (16 atoms, 1,445-point k-mesh for the density of states, spin-polarised): 85 s (243 k-points) and 4.2 min (784 k-points) on 16 vCPUs."]}}